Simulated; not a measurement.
{"formula": "La2RuZn2", "space_group": "C2/m", "property": "Bader charges", "method": {"name": "r²SCAN, with Bader's analysis of the density", "program": "our DFT code", "known_error": "In our tests on over 100 crystals, our DFT code's and VASP's mean charges of an element differed by 0.01 e in the median, and by about 0.3 e at most, in perchlorates, where our DFT code's match a calculation with all the electrons."}, "notes": ["Sites are numbered by element in the order of the structure's list, and are given only where an element's atoms differ by 0.05 e or more.", "A Bader charge is not an oxidation state: in a salt it's usually smaller, and in an alloy it also counts how the atoms share the space.", "Our own script averages the atoms' charges, and gives any maximum of the density on a bond between two like atoms of a non-metal or metalloid to those atoms.", "Electrons between the atoms, as in an electride, count as an atom's unless the density has a maximum there."], "values": {"mean_charges_e": {"La": 1.23, "Ru": -1.29, "Zn": -0.59}, "charges_of_unlike_sites_e": {"La1": 1.3, "La2": 1.16, "Zn1": -0.4, "Zn2": -0.77}, "mean_basin_volumes_Å3": {"La": 25.1, "Ru": 25.0, "Zn": 23.1}}, "structure": {"cell": {"a": 11.505, "b": 3.922, "c": 12.166, "beta": 117.73}, "sites": [["La", "4i", 0.0817, 0, 0.3587], ["La", "4i", 0.2146, 0, 0.1236], ["Ru", "4i", 0.2754, 0, 0.7], ["Zn", "4i", 0.3825, 0, 0.4124], ["Zn", "4i", 0.4935, 0, 0.1114]], "relaxed_in": "r²SCAN", "starting_structure": "a calculated one from the Alexandria database"}, "ground_state": {"method": "r²SCAN", "program": "our DFT code", "energy_above_hull_meV_per_atom": 48, "magnetic_order": "none"}, "run_times": {"this_property": ["Our DFT code, r²SCAN single point with Bader charges (10 atoms, 432 k-points): 25 s on 16 vCPUs (AMD EPYC)."]}}